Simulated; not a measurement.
{"formula": "ErCrO4", "space_group": "I4_122", "property": "magnetic ground state among collinear orders", "method": {"name": "r²SCAN+U (U = 1 eV on Cr)", "program": "our DFT code", "known_error": "On oxides and halides with a U in our tests, it told rightly whether a magnet has a net moment or is an antiferromagnet in 158 of 184, missed measured ordered moments by 0.3 μB on average, and gave an order to 10 of 11 that really have none. Its competing phases and elements may have used one too. Put on one zero, their energies agreed within 0.13 meV per atom in nine of ten, but about one magnetic run in fifty ended in another state."}, "notes": ["The moments are spins alone, and a site's is that within a sphere whose radius is about 0.4 of its atom's shortest bond.", "Er is calculated as trivalent, with its 4f electrons held in the core, so their moment and levels are left out. Its PAW file is pslibrary's, regenerated with an added f projector that was set by agreement with VASP.", "With a U, an order of the d orbitals can distort a crystal far more than it really does."], "caution": "Some of these results are doubtful; see the notes after them.", "values": {"magnetic_order_without_4f_moments": "ferromagnetic", "kind_of_order_is_decided_in_this_method": true, "net_moment_without_4f_moments_μB_per_formula_unit": 1.0, "magnetisation_without_4f_moments_T": 0.15, "site_moments_without_4f_moments_μB": {"Cr": 0.8}, "list_of_orders": [{"order": "parallel spins", "energy_meV_per_magnetic_atom": 0}, {"order": "spins opposed in 1/4 of the Cr–Cr pairs at 3.85 Å, 1/4 at 5.83 Å and half at 5.87 Å", "energy_meV_per_magnetic_atom": 4.8}, {"order": "spins opposed in 1/4 of the Cr–Cr pairs at 3.85 Å, 3/4 at 5.83 Å and half at 5.87 Å", "energy_meV_per_magnetic_atom": 5.2}, {"order": "spins opposed in half of the Cr–Cr pairs at 3.85 Å, half at 5.83 Å and half at 5.87 Å", "energy_meV_per_magnetic_atom": 8.8}, {"order": "spins opposed in all of the Cr–Cr pairs at 3.85 Å, all at 5.83 Å and none at 5.87 Å", "energy_meV_per_magnetic_atom": 16.5}]}, "structure": {"cell": {"a": 7.046, "c": 6.193}, "sites": [["Er", "4a", 0, 0, 0], ["Cr", "4b", 0, 0, 0.5], ["O", "16g", 0.0048, 0.6841, 0.9256]], "relaxed_in": "r²SCAN+U (U = 1 eV on Cr)", "starting_structure": "a measured one from the Crystallography Open Database"}, "measured": ["The measured magnetic order is ferromagnetic, by neutron depolarisation, on a powder, at low temperature (Jimenez-Melero et al., Physica, 2004). The calculation holds the 4f electrons of Er in the core, and so leaves out their moments.", "A real order can be non-collinear, or repeat over a longer distance than any of the few arrangements that are calculated."], "ground_state": {"method": "r²SCAN+U", "program": "our DFT code", "energy_above_hull_meV_per_atom": 0}, "notes_on_the_results": {"notes": ["By their coarse meshes of k-points, the list's energies can be several meV off.", "The crystal's structure is within 0.1 Å of space group I4_1/amd.", "The crystal's relaxation began in space group I4_1/amd with 12 atoms in the primitive cell, and didn't keep that symmetry.", "This is the lowest state found from 13 collinear starts. The list's distances and energies, per Cr, are from rougher runs with fewer k-points, on the structure relaxed from parallel spins. With the two compared states relaxed and with the full k-points, the best other state of short period lies 5.2 meV per Cr higher. An order that turns over less often, as with two layers up and two down, lies closer to parallel spins, at +4.7 meV per Cr with the full k-points, but isn't counted as the best other state. The list leaves out further states, from +9.6 up.", "The electrons with a U may settle in several states, and this is the lowest that a search found in this cell. The orbitals with a U have less symmetry than the starting structure, and the atoms were free to follow. A run that starts from free atoms' orbitals, with high parallel spins, ends instead in a metal. That lies 4 meV per atom above the lowest state that a search of the orbitals finds, with both on a starting guess that a learned potential had relaxed and DFT hadn't.", "In our tests on oxides of tetravalent or pentavalent Cr, so narrow a gap in r²SCAN with a U was typically a quarter of HSE06's. So it may be several times too narrow, though the only one that we could set against measurement was too wide."]}}